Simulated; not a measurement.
{"formula": "FeZn", "space_group": "P4/mmm", "property": "magnetic moments under pressure", "method": {"name": "r²SCAN, from cells of slightly less and more volume with the shape and atoms relaxed, at 0 K", "program": "dft", "known_error": "In our tests of r²SCAN on three strongly magnetic metals, the net moment's fall with pressure was within 12% of the measured one in two of them, but three times too small in YFe₂, and in 29 crystals whose d ln m/d ln V was 1 or more, another meta-GGA found no magnetic order in half, and typically differed by a factor of two in the rest."}, "notes": ["The remaining notes are on the crystal's structure and ground state.", "r²SCAN puts the magnetic metals Cr, Fe and Co too low in energy beside many of their compounds, so one that has been made can seem unstable, most of all where that element is among its competing phases.", "r²SCAN can give a metal moments that are too large, or that the real one lacks, and can choose the wrong order."], "structure": {"cell": {"a": 2.536, "c": 3.892}, "sites": [["Fe", "1a", 0, 0, 0], ["Zn", "1d", 0.5, 0.5, 0.5]], "relaxed_in": "r²SCAN", "starting_structure": "a calculated one from the Materials Project"}, "values": {"log_moment_slope_with_log_volume": 0.6, "hydrostatic_bulk_modulus_GPa": 139}, "ground_state": {"method": "r²SCAN", "program": "dft", "energy_above_hull_meV_per_atom": 10, "magnetic_order": "ferromagnetic"}, "notes_on_the_results": {"notes": ["With 2% less and more volume (steps of 0.02 in ln V), and the shape and atoms relaxed, in the same magnetic order, the pressure changes by +2.91 and −2.65 GPa, which is a bulk modulus of 139 GPa. Each 1% of volume changes a by 0.30% and c by 0.40%.", "The integral of the spin density's size, which is 1.51 μB per atom, changes by −1.22% when squeezed and by +1.20% when stretched, so d ln m/d ln V is 0.60. The net moment changes by −0.023 and +0.022 μB per formula unit."]}, "run_times": {"this_property": ["r²SCAN relaxation in a fixed cell, 7 runs (2 atoms, 8,112 k-points, spin-polarised, 1 step): 8 to 13 s each on 16 vCPUs (AMD EPYC), summing to 71 s."]}}